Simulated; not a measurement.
{"material": "NiAl(110) on N-ended TaN(11−21) (ε-TaN structure)", "family": "metal films on conducting carbides and nitrides", "design": {"metal": "NiAl(110)", "substrate": "epsilon-TaN(11-21):N"}, "interface": "NiAl(110) on N-ended TaN(11−21) (ε-TaN structure)", "metal_structure": "caesium chloride", "model": "A clean film on a clean face, at 0 K. It is strained to a common cell with at least six of its atoms to a layer, and never to a smaller one or a multiple of that, even where the two lattices match, so it usually meets the face at many different sites. The work of adhesion is the work to part them, or twice the metal's surface energy if that is less. The contact angle follows from it by the Young–Dupré equation.", "method": "r²SCAN+rVV10 with PAW at 450 eV, in the DFT code. The learned potential PET-MAD searched for the face's reconstruction and the film's placing, and DFT relaxed the lowest that it found, with the ceramic's lower half held and the film's outer layers rigid. There is no dipole correction. Each material's crystal and surface energy, and an insulator's band edges, were calculated once beforehand, and aren't among this design's timed runs.", "check_against_measurements": {"summary": "The work of adhesion was compared with published wetting, mostly read at second hand (Samsonov 1980, Xiao 1996, Nicholas 1998, Frage 2002, and others). Nearly all is of liquid drops, whose works were divided by 0.78, the median ratio of the liquids' measured tensions to the calculated surface energies. Only six pairs on these crystals were scored, too few for a verdict. Changes between Ag, Cu, Co and Ni on TiN were 0.89 J/m² off, against 1.68 for predicting none. The one change of substrate was 2.7 J/m² off, against a single doubtful angle for Co on ZrN, so the least change is supported only for a change of metal. On TiN and TiC, Ag, Cu, Co and Sn came out 0.5 to 1.2 J/m² too high. Pairs that reacted in the laboratory or were disputed were left out, though some are allowed here, such as Co on TiC. The angle was not scored, and the height is unchecked. Those six are all on the rock salt structure. Two that were found later, Cu on Mo₂C and Ag on Ti₂SnC, were missed by 0.1 and 0.2 J/m². The second was calculated to wet fully, so its value is just twice silver's surface energy. The other structures are unchecked, as are films of Sb, Bi and compounds.", "properties": {"work of adhesion": {"bar": "missed, with an error in a change of 1.30 J/m² where at most 0.45 was allowed, on 4 independent changes where 8 were needed", "least_change_taken_as_resolved": "1.5 J/m²"}}}, "warnings": ["This face's ending names its highest atoms, or an ionic crystal's highest cation, which needn't make up its whole outer plane.", "The film is perfectly ordered, and none of its elements is let gather at a face. Its contact angle is only formal."], "work_of_adhesion_J_per_m2": 2.72, "work_to_part_J_per_m2": 2.72, "work_to_part_before_sides_relax_J_per_m2": 3.46, "work_to_part_by_PET_MAD_J_per_m2": 2.16, "contact_angle_degrees": 69, "metal_surface_energy_J_per_m2": 2.0, "ceramic_surface_energy_mean_of_both_faces_J_per_m2": 3.29, "first_layer_above_highest_ceramic_atom_angstrom": 1.44, "first_layer_to_nearest_ceramic_atom": {"Al–Ta": {"least_angstrom": 2.58, "mean_angstrom": 2.87}, "Al–N": {"least_angstrom": 1.93, "mean_angstrom": 2.45}, "Ni–Ta": {"least_angstrom": 2.47, "mean_angstrom": 2.63}, "Ni–N": {"least_angstrom": 1.99, "mean_angstrom": 2.59}}, "in_the_top_angstrom_of_a_cell_of_the_bare_face": "2 N and 1 Ta", "area_angstrom2": 70.0, "film_principal_strains": [0.0485, -0.0362], "angle_as_laid_between_film_shortest_in_plane_bond_and_face_shortest_repeat_degrees": 11.5, "k_mesh": [3, 3, 1], "crystals": ["TaN is indexed in P-62m, with a = 5.189 Å, c = 2.904 Å, as DFT relaxed it. It started from the Crystallography Open Database's entry 2106407, which PET-MAD relaxed first.", "NiAl is indexed in Pm-3m, with a = 2.857 Å, as DFT relaxed it. It started from the Crystallography Open Database's entry 9008802, which PET-MAD relaxed first."], "structure_relaxed_by_PET_MAD": {"cell_angstrom": [[-5.101, 5.886, 0.0], [-6.792, -5.886, 0.0], [0.0, 0.0, 27.189]], "elements": ["Ta", "Ta", "N", "N", "N", "N", "N", "N", "Ta", "Ta", "Ta", "Ta", "Ta", "Ta", "N", "N", "N", "N", "N", "N", "Ta", "Ta", "Ta", "Ta", "Ta", "Ta", "N", "N", "N", "N", "N", "N", "Ta", "Ta", "Ta", "Ta", "Ta", "Ta", "N", "N", "N", "N", "N", "N", "Ta", "Ta", "Ta", "Ta", "Ta", "Ta", "N", "N", "N", "N", "N", "N", "Ta", "Ta", "Ta", "Ta", "Al", "Al", "Al", "Al", "Al", "Al", "Ni", "Ni", "Ni", "Ni", "Ni", "Ni", "Al", "Al", "Al", "Al", "Al", "Al", "Ni", "Ni", "Ni", "Ni", "Ni", "Ni", "Al", "Al", "Al", "Al", "Al", "Al", "Ni", "Ni", "Ni", "Ni", "Ni", "Ni", "Al", "Al", "Al", "Al", "Al", "Al", "Ni", "Ni", "Ni", "Ni", "Ni", "Ni"], "positions_angstrom": [[-7.376, 1.624, 13.803], [-7.842, -4.41, 13.622], [-4.692, -1.615, 13.581], [-3.808, 4.375, 13.816], [-8.183, -2.537, 14.276], [-5.482, 2.21, 13.308], [-2.289, -0.146, 13.301], [-8.23, -0.038, 13.144], [-5.801, 4.288, 13.108], [-6.693, -1.53, 13.095], [-10.242, 0.434, 13.173], [-4.325, 0.4, 13.137], [-3.722, -2.62, 12.153], [-2.859, 3.307, 12.269], [-5.956, 0.029, 11.715], [-6.865, -5.798, 11.857], [-7.019, 3.885, 11.353], [-7.9, -1.982, 11.36], [-9.701, 1.581, 11.384], [-3.666, 1.634, 11.422], [-5.764, 2.106, 11.16], [-6.652, -3.752, 11.146], [-8.053, 0.157, 11.112], [-2.125, 0.132, 11.158], [-5.094, -0.985, 10.187], [-4.25, 4.91, 10.27], [-7.408, 1.687, 9.768], [-1.462, 1.687, 9.768], [-3.323, -0.333, 9.424], [-9.269, -0.333, 9.424], [-5.99, -2.645, 9.424], [-5.144, 3.241, 9.424], [-9.493, 1.805, 9.216], [-3.546, 1.805, 9.216], [-7.229, 3.767, 9.216], [-8.074, -2.119, 9.216], [-6.525, 0.669, 8.24], [-7.37, -5.217, 8.24], [-3.699, -2.589, 7.776], [-9.646, -2.589, 7.776], [-5.583, -4.575, 7.514], [-4.737, 1.311, 7.514], [-1.468, -1.012, 7.514], [-7.414, -1.012, 7.514], [-5.8, -2.434, 7.27], [-4.955, 3.452, 7.27], [-3.557, -0.493, 7.268], [-9.503, -0.493, 7.268], [-7.876, 2.227, 6.273], [-8.721, -3.659, 6.273], [-5.188, -0.877, 5.946], [-4.342, 5.009, 5.946], [-6.117, 2.947, 5.5], [-6.962, -2.939, 5.5], [-8.841, 0.586, 5.503], [-2.894, 0.586, 5.503], [-5.856, -4.749, 5.502], [-5.01, 1.137, 5.502], [-1.259, -0.765, 5.502], [-7.205, -0.765, 5.502], [-14.012, -0.504, 15.389], [-16.654, 2.328, 15.34], [-16.222, -2.421, 15.288], [-18.6, 0.241, 15.861], [-18.148, -4.564, 15.707], [-21.122, -1.393, 15.41], [-14.126, 1.949, 15.805], [-11.655, -1.139, 15.589], [-16.223, 0.073, 15.922], [-13.858, -2.885, 15.873], [-18.705, -2.228, 15.745], [-15.8, -4.81, 15.807], [-15.125, 0.966, 17.743], [-12.596, -1.997, 17.689], [-17.433, -1.109, 17.688], [-14.856, -3.966, 17.76], [-19.713, -3.036, 17.733], [-17.142, -5.975, 17.663], [-12.741, 0.414, 17.603], [-15.321, 3.396, 17.552], [-15.032, -1.483, 17.665], [-17.543, 1.44, 17.718], [-17.274, -3.504, 17.673], [-19.895, -0.614, 17.667], [-13.88, -0.561, 19.668], [-16.43, 2.382, 19.668], [-16.144, -2.523, 19.668], [-18.694, 0.42, 19.668], [-18.408, -4.485, 19.668], [-20.958, -1.542, 19.668], [-14.023, 1.892, 19.668], [-11.473, -1.051, 19.668], [-16.287, -0.07, 19.668], [-13.737, -3.013, 19.668], [-18.551, -2.032, 19.668], [-16.001, -4.975, 19.668], [-15.155, 0.911, 21.689], [-12.605, -2.032, 21.689], [-17.419, -1.051, 21.689], [-14.869, -3.994, 21.689], [-19.683, -3.013, 21.689], [-17.133, -5.956, 21.689], [-12.748, 0.42, 21.689], [-15.298, 3.363, 21.689], [-15.012, -1.542, 21.689], [-17.562, 1.401, 21.689], [-17.276, -3.504, 21.689], [-19.826, -0.561, 21.689]]}, "structure_relaxed_by_DFT": {"cell_angstrom": [[-5.101, 5.886, 0.0], [-6.792, -5.886, 0.0], [0.0, 0.0, 27.189]], "elements": ["Ta", "Ta", "N", "N", "N", "N", "N", "N", "Ta", "Ta", "Ta", "Ta", "Ta", "Ta", "N", "N", "N", "N", "N", "N", "Ta", "Ta", "Ta", "Ta", "Ta", "Ta", "N", "N", "N", "N", "N", "N", "Ta", "Ta", "Ta", "Ta", "Ta", "Ta", "N", "N", "N", "N", "N", "N", "Ta", "Ta", "Ta", "Ta", "Ta", "Ta", "N", "N", "N", "N", "N", "N", "Ta", "Ta", "Ta", "Ta", "Al", "Al", "Al", "Al", "Al", "Al", "Ni", "Ni", "Ni", "Ni", "Ni", "Ni", "Al", "Al", "Al", "Al", "Al", "Al", "Ni", "Ni", "Ni", "Ni", "Ni", "Ni", "Al", "Al", "Al", "Al", "Al", "Al", "Ni", "Ni", "Ni", "Ni", "Ni", "Ni", "Al", "Al", "Al", "Al", "Al", "Al", "Ni", "Ni", "Ni", "Ni", "Ni", "Ni"], "positions_angstrom": [[-7.405, 1.649, 13.809], [-7.858, -4.414, 13.638], [-4.699, -1.621, 13.58], [-3.794, 4.377, 13.731], [-8.151, -2.487, 14.208], [-5.505, 2.215, 13.262], [-2.305, -0.134, 13.288], [-8.219, -0.037, 13.12], [-5.816, 4.268, 13.106], [-6.688, -1.54, 13.057], [-10.21, 0.428, 13.176], [-4.343, 0.394, 13.17], [-3.715, -2.617, 12.108], [-2.849, 3.299, 12.215], [-5.95, 0.034, 11.715], [-6.86, -5.79, 11.873], [-7.013, 3.887, 11.334], [-7.895, -1.964, 11.316], [-9.697, 1.588, 11.364], [-3.674, 1.613, 11.397], [-5.761, 2.09, 11.146], [-6.655, -3.757, 11.135], [-8.046, 0.166, 11.1], [-2.115, 0.131, 11.155], [-5.1, -0.979, 10.186], [-4.265, 4.921, 10.261], [-7.408, 1.687, 9.768], [-1.462, 1.687, 9.768], [-3.323, -0.333, 9.424], [-9.269, -0.333, 9.424], [-5.99, -2.645, 9.424], [-5.144, 3.241, 9.424], [-9.493, 1.805, 9.216], [-3.546, 1.805, 9.216], [-7.229, 3.767, 9.216], [-8.074, -2.119, 9.216], [-6.525, 0.669, 8.24], [-7.37, -5.217, 8.24], [-3.699, -2.589, 7.776], [-9.646, -2.589, 7.776], [-5.583, -4.575, 7.514], [-4.737, 1.311, 7.514], [-1.468, -1.012, 7.514], [-7.414, -1.012, 7.514], [-5.8, -2.434, 7.27], [-4.955, 3.452, 7.27], [-3.557, -0.493, 7.268], [-9.503, -0.493, 7.268], [-7.876, 2.227, 6.273], [-8.721, -3.659, 6.273], [-5.188, -0.877, 5.946], [-4.342, 5.009, 5.946], [-6.117, 2.947, 5.5], [-6.962, -2.939, 5.5], [-8.841, 0.586, 5.503], [-2.894, 0.586, 5.503], [-5.856, -4.749, 5.502], [-5.01, 1.137, 5.502], [-1.259, -0.765, 5.502], [-7.205, -0.765, 5.502], [-13.976, -0.526, 15.427], [-16.582, 2.327, 15.404], [-16.212, -2.376, 15.317], [-18.513, 0.204, 15.802], [-18.102, -4.599, 15.696], [-21.117, -1.384, 15.385], [-14.048, 1.918, 15.859], [-11.671, -1.162, 15.578], [-16.139, 0.099, 15.934], [-13.815, -2.916, 15.864], [-18.75, -2.301, 15.71], [-15.744, -4.808, 15.783], [-15.086, 0.959, 17.766], [-12.553, -2.0, 17.681], [-17.388, -1.108, 17.665], [-14.815, -3.978, 17.742], [-19.661, -3.024, 17.746], [-17.091, -5.975, 17.655], [-12.702, 0.416, 17.602], [-15.279, 3.396, 17.518], [-14.987, -1.492, 17.663], [-17.509, 1.437, 17.7], [-17.22, -3.495, 17.636], [-19.838, -0.603, 17.647], [-13.836, -0.561, 19.652], [-16.386, 2.382, 19.652], [-16.099, -2.523, 19.652], [-18.65, 0.42, 19.652], [-18.364, -4.485, 19.652], [-20.914, -1.542, 19.652], [-13.979, 1.892, 19.652], [-11.428, -1.051, 19.652], [-16.243, -0.07, 19.652], [-13.692, -3.013, 19.652], [-18.507, -2.032, 19.652], [-15.956, -4.975, 19.652], [-15.111, 0.911, 21.672], [-12.56, -2.032, 21.672], [-17.375, -1.051, 21.672], [-14.824, -3.994, 21.672], [-19.639, -3.013, 21.672], [-17.088, -5.956, 21.672], [-12.704, 0.42, 21.672], [-15.254, 3.363, 21.672], [-14.968, -1.542, 21.672], [-17.518, 1.401, 21.672], [-17.232, -3.504, 21.672], [-19.782, -0.561, 21.672]]}, "run_times": ["search of a film's placings with PET-MAD (108 atoms): 122 s on 16 vCPUs (AMD EPYC).", "r²SCAN+rVV10 relaxation of a slab, 5 runs (48 to 108 atoms): 49 to 462 s each on 16 vCPUs (AMD EPYC, Intel Xeon)."]}